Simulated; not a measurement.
{"formula": "Rh6Ga2B", "space_group": "Fm-3m", "property": "electric field gradients and quadrupole couplings", "method": {"name": "r²SCAN", "program": "dft", "known_error": "In our tests on 74 crystals, 83 quadrupole couplings of various elements lay typically 10% from the measured ones, and within 25% four times in five, though small ones can be far off."}, "notes": ["The gradients are for atoms at rest. Vzz is the tensor's principal value of largest size."], "structure": {"cell": {"a": 7.825}, "sites": [["Rh", "24e", 0.2579, 0, 0], ["Ga", "8c", 0.25, 0.25, 0.25], ["B", "4a", 0, 0, 0]], "relaxed_in": "r²SCAN", "starting_structure": "a calculated one from the Alexandria database"}, "values": {"sites": {"Rh": {"Vzz_1e21_V_per_m2": -5.06, "asymmetry": 0.0, "Vzz_axis": "along ⟨100⟩ (towards a neighbouring B)"}, "Ga": {"Vzz_1e21_V_per_m2": 0.0}, "B": {"Vzz_1e21_V_per_m2": 0.0}}}, "ground_state": {"method": "r²SCAN", "program": "dft", "energy_above_hull_meV_per_atom": 49, "magnetic_order": "none"}, "notes_on_the_results": {"notes": ["Among the atoms of Rh, Vzz lies along 3 different directions.", "By Löwdin's projections, Rh's d orbitals hold 8.22 electrons, and dxy + dx²−y² − (dxz + dyz)/2 − dz² is +0.19, with z along the axis of Vzz. These counts move charge from anions to cations, so they compare only between sites with like neighbours, and to about 0.03 electron. A positive imbalance makes Vzz more positive, but uneven p orbitals, which aren't counted, often outweigh it."]}, "run_times": {"this_property": ["r²SCAN single point with electric field gradients, 2 runs (9 atoms): 12 s (12×12×12 k-mesh) and 21 s (15×15×15 k-mesh) on 4 vCPUs (AMD EPYC).", "r²SCAN single point (9 atoms, 9×9×9 k-mesh): 9 s on 4 vCPUs (AMD EPYC).", "Together these used 2.8 vCPU-minutes."]}}